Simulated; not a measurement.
{"material": "amorphous W₆₄Y₃₆", "family": "amorphous metals", "design": {"base": "W", "second": "Y", "second_percent": 36, "third": null, "third_percent": 0, "fourth": null, "fourth_percent": 0}, "nominal_atomic_percent": {"W": 64.0, "Y": 36.0}, "method": "One cell of this glass, which learned potentials quenched from the melt and DFT then relaxed. One cell's values scatter about the glass's. So fast a quench leaves more disorder than a real glass has, and the composition may really crystallise or unmix. VASP then calculated the cells in r²SCAN at one k-point, without spin. A cell counts as relaxed if no force is over 0.15 eV/Å. For the moduli, our DFT code relaxed the atoms of this cell further, to a tolerance of 0.01 eV/Å, in r²SCAN at one k-point, at VASP's volume and with spin treated as in VASP. Atoms moved by up to 0.25 Å, so the moduli are of a slightly different structure from the other values'. Our DFT code then relaxed the atoms again under each of six strains, at ±1%. A cell gives no moduli if an atom then moves by over 0.15 Å. One k-point is coarse for a metal, so a finer mesh could move the moduli either way. The moduli are Voigt's averages, an upper bound. Neighbours are counted within the mean of their solid-angle shells, and their means are over the atoms. The mean bond length averages each kind of bond's median. The formation energy is from the elements' crystals and molecules, whose runs had their own cutoff and k-meshes, with no correction.", "check_against_measurements": {"summary": "Against measurements on amorphous metals, this method's mean error, and its root-mean-square error in a change, were: density 3% high and 9% (31 cases); Young's modulus 9% low and 17% (58 cases, and 2 with no value). Over amorphous materials of all sorts, they were 1% high and 2% for 50 bond lengths, and 1% high and 13% for 53 coordination numbers. No formation energy or thermal conductivity was compared. Magnetisations were compared almost only for alloys rich in Fe, Co and Ni. The spins start parallel, so a dilute alloy can keep a moment here and really be no ferromagnet, as Co₄₅Y₅₅ did, with 0.12 T. Moduli for which DFT relaxed the atoms under strain, as here, weren't compared with measurements. In those that were, a learned potential proposed how the atoms shift, which relaxes them less fully, and so gives stiffer values. So this record's method is probably further below measured moduli, on average, than that comparison shows.", "properties": {"density": {"bar": "missed, with an error in a change of 9%, against a bar of 5.5% and 80% for predicting no change", "least_change_taken_as_resolved": "10%"}, "Young's modulus": {"bar": "unchecked", "least_change_taken_as_resolved": "22%"}}}, "caution": "Some of these results are doubtful; see the notes after them.", "atoms_in_the_cell": {"W": 64, "Y": 36}, "density_g_per_cm3": 11.403, "youngs_modulus_gpa": 86.908, "mean_coordination": 12.34, "mean_bond_length_angstrom": 3.11, "formation_energy_ev_per_atom": 0.405, "bulk_modulus_gpa": 100.573, "shear_modulus_gpa": 32.046, "failures": [], "structure_from_the_learned_potential": {"cubic_cell_side_angstrom": 12.989, "positions_angstrom": {"W": [[2.281, 5.214, 2.17], [9.869, 2.09, 1.116], [1.458, 10.633, 4.818], [0.068, 10.107, 0.483], [12.864, 9.209, 8.706], [0.773, 11.457, 7.456], [7.801, 5.821, 3.42], [1.627, 8.811, 6.763], [2.374, 9.852, 2.382], [6.132, 3.122, 3.993], [3.7, 8.831, 4.996], [8.595, 12.778, 0.358], [6.856, 4.936, 5.694], [5.474, 9.493, 2.85], [12.832, 11.481, 2.772], [11.635, 7.623, 0.021], [2.54, 10.198, 12.361], [9.636, 6.714, 1.52], [4.143, 11.514, 4.177], [4.918, 2.579, 6.343], [6.964, 10.156, 0.197], [7.615, 1.276, 2.325], [3.409, 1.223, 0.627], [6.762, 0.475, 4.683], [5.175, 10.39, 11.318], [3.835, 7.382, 2.756], [12.676, 5.899, 1.758], [3.308, 2.923, 2.984], [3.518, 10.903, 6.746], [5.332, 0.028, 6.758], [3.507, 3.801, 0.196], [11.224, 9.71, 11.419], [4.201, 11.494, 1.24], [0.473, 0.855, 8.264], [0.586, 8.571, 11.187], [4.038, 6.285, 0.207], [5.212, 11.516, 8.758], [5.613, 2.697, 1.242], [9.095, 11.058, 11.609], [10.718, 4.267, 2.03], [2.035, 12.949, 2.882], [2.908, 0.05, 8.606], [5.95, 7.657, 11.536], [6.022, 4.508, 7.999], [1.572, 7.751, 0.926], [7.064, 3.383, 10.17], [5.186, 5.082, 2.383], [7.926, 4.079, 1.566], [4.885, 1.841, 8.991], [12.57, 12.387, 5.347], [4.424, 8.84, 0.528], [5.973, 0.084, 0.245], [4.804, 0.758, 2.983], [3.206, 7.816, 11.301], [8.533, 7.739, 12.359], [7.435, 6.199, 10.11], [6.633, 7.267, 1.376], [6.433, 4.92, 12.472], [7.742, 2.288, 12.519], [5.124, 2.23, 11.578], [6.81, 11.683, 2.594], [3.839, 12.617, 11.208], [5.958, 7.357, 4.487], [1.617, 12.378, 0.511]], "Y": [[8.256, 7.312, 6.813], [11.3, 1.767, 6.733], [8.416, 8.876, 3.652], [7.793, 9.426, 9.618], [12.097, 1.386, 3.199], [2.011, 2.005, 10.92], [10.594, 5.953, 4.434], [1.799, 6.66, 8.773], [9.703, 12.326, 3.781], [2.272, 3.265, 7.8], [3.768, 5.334, 5.342], [9.153, 2.961, 4.342], [12.08, 8.702, 2.961], [0.561, 2.786, 0.868], [9.849, 4.76, 12.043], [5.085, 7.782, 8.045], [10.935, 11.638, 8.894], [6.395, 10.237, 5.756], [2.331, 0.767, 5.608], [8.427, 12.056, 7.05], [10.021, 1.478, 10.571], [12.412, 3.648, 9.375], [0.608, 11.876, 10.655], [4.274, 4.985, 10.318], [7.659, 2.111, 7.273], [1.227, 7.25, 4.254], [9.242, 4.608, 8.276], [11.536, 12.682, 0.101], [0.534, 3.91, 4.423], [1.062, 5.521, 11.978], [12.301, 6.401, 6.979], [9.859, 10.03, 1.189], [7.074, 0.043, 10.326], [11.383, 9.66, 6.127], [2.806, 9.896, 9.366], [10.761, 7.3, 9.839]]}}, "structure_relaxed_by_dft": {"cubic_cell_side_angstrom": 12.965, "positions_angstrom": {"W": [[2.253, 5.215, 2.157], [9.871, 2.094, 1.116], [1.519, 10.601, 4.853], [0.08, 10.07, 0.501], [12.818, 9.253, 8.74], [0.78, 11.475, 7.461], [7.832, 5.842, 3.38], [1.692, 8.853, 6.758], [2.407, 9.796, 2.4], [5.998, 3.061, 3.983], [3.741, 8.795, 5.009], [8.559, 12.74, 0.35], [6.851, 4.89, 5.632], [5.473, 9.46, 2.857], [12.828, 11.341, 2.874], [11.634, 7.561, 12.941], [2.536, 10.183, 12.335], [9.603, 6.699, 1.456], [4.141, 11.521, 4.201], [4.93, 2.595, 6.368], [6.936, 10.138, 0.19], [7.628, 1.271, 2.282], [3.37, 1.191, 0.635], [6.712, 0.441, 4.675], [5.199, 10.311, 11.272], [3.812, 7.368, 2.751], [12.673, 5.868, 1.703], [3.287, 2.927, 2.934], [3.539, 10.925, 6.771], [5.348, 0.007, 6.797], [3.479, 3.776, 0.187], [11.243, 9.645, 11.392], [4.186, 11.468, 1.291], [0.491, 0.904, 8.152], [0.606, 8.553, 11.157], [4.013, 6.248, 0.192], [5.234, 11.469, 8.76], [5.607, 2.707, 1.205], [9.159, 11.1, 11.558], [10.546, 4.343, 2.085], [2.02, 12.908, 2.97], [2.87, 0.066, 8.635], [5.961, 7.591, 11.518], [5.983, 4.523, 7.944], [1.565, 7.717, 0.898], [7.042, 3.43, 10.216], [5.147, 5.08, 2.372], [7.931, 4.069, 1.579], [4.863, 1.801, 8.97], [12.667, 12.475, 5.283], [4.434, 8.807, 0.549], [5.95, 0.088, 0.251], [4.836, 0.735, 2.918], [3.213, 7.816, 11.286], [8.452, 7.812, 12.38], [7.333, 6.175, 9.914], [6.623, 7.177, 1.349], [6.442, 4.945, 12.435], [7.761, 2.288, 12.48], [5.106, 2.216, 11.542], [6.844, 11.621, 2.611], [3.83, 12.562, 11.206], [5.974, 7.297, 4.494], [1.585, 12.287, 0.605]], "Y": [[8.258, 7.375, 6.805], [11.088, 1.583, 6.702], [8.447, 8.844, 3.655], [7.855, 9.356, 9.629], [12.112, 1.395, 3.101], [1.933, 2.02, 10.921], [10.545, 5.824, 4.587], [1.805, 6.695, 8.664], [9.711, 12.308, 3.811], [2.405, 3.283, 7.887], [3.748, 5.335, 5.405], [9.075, 2.878, 4.382], [11.897, 8.482, 2.918], [0.498, 2.883, 0.864], [9.884, 4.729, 11.995], [5.086, 7.857, 8.106], [10.894, 11.622, 8.873], [6.415, 10.183, 5.718], [2.415, 0.864, 5.619], [8.329, 11.993, 7.075], [10.037, 1.537, 10.53], [12.354, 3.737, 9.032], [0.597, 11.868, 10.677], [4.232, 4.997, 10.261], [7.661, 2.052, 7.409], [1.198, 7.247, 4.248], [9.192, 4.628, 8.134], [11.533, 12.677, 0.114], [0.525, 3.87, 4.612], [1.015, 5.454, 11.828], [12.244, 6.651, 6.911], [9.88, 10.038, 1.199], [7.088, 0.025, 10.339], [11.406, 9.807, 5.99], [2.78, 9.934, 9.38], [10.758, 7.2, 9.814]]}}, "notes_on_the_results": {"known_limit": "A later test found that the cells of amorphous W₆₄Y₃₆ have partly unmixed. On average, W is 78% of the atoms in a cell's richer half and 45% in the other, where a random mix would give about 72% and 56%. The means over the cells may therefore depend on their size, and needn't be a uniform film's."}, "run_times": ["tight r²SCAN relaxation in our DFT code, 6 runs (100 atoms): 43 to 127 s each on 16 vCPUs (AMD EPYC, Intel Xeon).", "r²SCAN relaxations in our DFT code at a strain of each sign, 25 runs (100 atoms): 59 to 252 s each on 16 vCPUs (AMD EPYC, Intel Xeon)."]}